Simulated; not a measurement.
{"formula": "LiCaGdSe3", "space_group": "C2/m", "property": "effective masses", "method": {"name": "r²SCAN without spin–orbit coupling or phonons, as the bare bands' conductivity masses, averaged over each edge's carriers at 300 K", "program": "The DFT code and BoltzTraP2 26.3.1", "known_error": "We have no test on magnets, whose masses depend strongly on the functional."}, "notes": ["A carrier's mass is the harmonic mean over directions.", "The distance to the next band is the least at one k-point, among the states within 0.1 eV of the edge.", "Spin–orbit coupling on its heavy atoms can change the masses markedly.", "The moments are held in their order, which a real crystal may have lost at 300 K. Another order, even of nearly the same energy, can halve or double a heavy mass.", "Coordinates of k are in the reciprocal axes of the conventional cell.", "The remaining notes are on the crystal's structure and ground state.", "The gap in r²SCAN is typically 20 to 30% too narrow, by our tests.", "r²SCAN can choose the wrong magnetic order, or give one to a crystal that really has none."], "values": {"electron_mass_mₑ": 0.43, "electron_masses_by_direction_mₑ": {"along b": 0.28, "along c": 0.39, "normal to the bc plane": 1.2}, "electron_density_of_states_mass_mₑ": 0.5, "effective_density_of_conduction_states_at_300_K_per_cm3": 8.7e+18, "conduction_bottom_at": "zone-boundary point k = (1, 0, 0)", "distance_to_the_next_conduction_band_of_its_spin_eV": 0.7, "hole_mass_mₑ": 0.77, "hole_masses_by_direction_mₑ": {"at 10° from [101]": 0.34, "at 24° from c": 1.5, "along b": 3.8}, "hole_density_of_states_mass_mₑ": 1.5, "effective_density_of_valence_states_at_300_K_per_cm3": 4.6e+19, "valence_top_at": "Γ", "distance_to_the_next_valence_band_of_its_spin_eV": 0.16}, "structure": {"cell": {"a": 17.705, "b": 4.05, "c": 8.465, "beta": 104.19}, "sites": [["Li", "4i", 0.0013, 0, 0.7002], ["Ca", "4i", 0.37, 0, 0.9356], ["Gd", "4i", 0.3338, 0, 0.4061], ["Se", "2a", 0, 0, 0], ["Se", "2d", 0, 0.5, 0.5], ["Se", "4i", 0.1662, 0, 0.3488], ["Se", "4i", 0.177, 0, 0.8335]], "relaxed_in": "r²SCAN", "starting_structure": "a calculated one from the Open Quantum Materials Database"}, "ground_state": {"method": "r²SCAN", "program": "dft", "energy_above_hull_meV_per_atom": 49, "magnetic_order": "antiferromagnetic"}, "run_times": {"this_property": ["r²SCAN single point with band energies, 6 runs (12 atoms, 135 k-points, spin-polarised): from 22 s (bands at 1 k-point) to 2.1 min (bands at 320 k-points) on 16 vCPUs (Intel Xeon), summing to 8.4 min.", "BoltzTraP2, band interpolation and Boltzmann transport (12 atoms, 10 bands, 570 irreducible k-points): 7 s on 4 vCPUs (Intel Xeon).", "Together these used 2.3 vCPU-hours."]}}